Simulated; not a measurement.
{"formula": "FeInIrO6", "space_group": "P-31c", "property": "relaxed structure and formation energy", "method": {"name": "r²SCAN+U (U = 2.5 eV on Fe)", "program": "dft", "known_error": "On oxides and halides with a U in our tests, it missed measured formation enthalpies by 0.03 eV per atom and volumes by 1% on average. Its competing phases and elements may have used any of our builds. Put on one zero, their energies agreed within 0.13 meV per atom in nine of ten, but about one magnetic run in fifty ended in another state."}, "notes": ["A learned potential took the relaxation's first steps, and DFT finished it. No distortion of lower symmetry was looked for, except any that an order of spins or orbitals brings, so the crystal may be unstable against one.", "The values with spin–orbit coupling rest on a further run, with no atom moved and the spins started along c. All the others leave it out.", "The hull is built from a list of measured and predicted phases of these elements, in the same method. Most of those were relaxed by a learned potential and then loosely by DFT, which in a few left the potential's cell as it was.", "The energies of the metals with a U, and of O₂, F₂ and Cl₂, each have a shift that is fitted to measured formation enthalpies.", "Our list of phases has no other structure of this formula, so none was compared.", "Its gap is called direct or indirect in the zone of the magnetic cell, which is twice as large as the crystal's primitive cell and folds its bands.", "Its band edges weren't searched for again with spin–orbit coupling, so its gap with that may be too wide. Its two gaps alone don't show whether spin–orbit coupling has inverted the bands.", "The magnetic orders were compared without spin–orbit coupling, which is strong on Ir, and can change which is lowest.", "r²SCAN+U can choose the wrong magnetic order, or give one to a crystal that really has none."], "caution": "Some of these results are doubtful; see the notes after them.", "values": {"formation_energy_eV_per_atom": -1.227, "energy_above_hull_meV_per_atom": 145, "band_gap_eV": 0.26, "gap_is_direct": false, "least_direct_gap_eV": 0.28, "density_g_per_cm3": 7.57, "volume_Å3_per_atom": 11.19, "magnetic_order": "antiferromagnetic", "kind_of_order_is_decided_in_this_method": false, "net_moment_μB_per_formula_unit": 0.0, "formation_energy_with_spin_orbit_eV_per_atom": -1.236, "band_gap_with_spin_orbit_eV": 0.17, "dimensions_of_bonding": 3, "is_polar": false, "nearest_neighbours_Å": {"Ir–O": 1.93, "Fe–O": 2.05, "In–O": 2.14}, "neighbours": {"Fe": "6 O at 2.05 Å [FeO₆ octahedron, angles 85 to 95°]", "In": "6 O at 2.14 Å [InO₆ octahedron, angles 80 to 97°]", "Ir": "6 O at 1.93 Å [IrO₆ octahedron, angles 86 to 92°]", "O": "1 Ir at 1.93 Å, 1 Fe at 2.05 Å and 1 In at 2.14 Å"}, "shortest_distances_of_other_pairs_Å": {"In–Ir": 3.0, "Fe–In": 3.69, "Fe–Ir": 3.69}, "lowest_mixture_of_other_formulas": [{"formula": "FeIr2O6", "space_group": "P4_2/mnm", "share_of_atoms": 0.5, "formation_energy_eV_per_atom": -1.194, "structure_is_from": "our own calculations"}, {"formula": "In2O3", "space_group": "Ia-3", "share_of_atoms": 0.278, "formation_energy_eV_per_atom": -1.94, "structure_is_from": "the Materials Project"}, {"formula": "Fe2O3", "space_group": "R-3c", "share_of_atoms": 0.139, "formation_energy_eV_per_atom": -1.703, "structure_is_from": "the Materials Project"}, {"formula": "O2", "share_of_atoms": 0.083}], "energy_above_that_mixture_meV_per_atom": 145}, "structure": {"cell": {"a": 5.203, "c": 8.589}, "sites": [["Fe", "2b", 0, 0, 0], ["In", "2c", "1/3", "2/3", 0.25], ["Ir", "2d", "2/3", "1/3", 0.25], ["O", "12i", 0.0318, 0.3521, 0.6244]], "relaxed_in": "r²SCAN+U (U = 2.5 eV on Fe)", "before_relaxation": {"source": "a calculated one from the Alexandria database", "space_group": "P-31c", "cell": {"a": 5.271, "c": 8.644}, "sites": [["Fe", "2b", 0, 0, 0], ["In", "2c", "1/3", "2/3", 0.25], ["Ir", "2d", "2/3", "1/3", 0.25], ["O", "12i", 0.0318, 0.3527, 0.6235]]}}, "notes_on_the_results": {"notes": ["Through its 6 O, Fe shares corners with 6 In and 6 Ir. Through its 6 O, In shares edges with 3 Ir, and corners with 6 Fe. Through its 6 O, Ir shares edges with 3 In, and corners with 6 Fe.", "The formation energy is relative to Fe's fitted energy, tetragonal In, fcc Ir and O₂'s fitted energy.", "The magnetic order is undecided, since the states that were compared may fill their orbitals differently.", "In its magnetic order, a distortion strains the crystal by up to 0.3% and shifts atoms by up to 0.02 Å, which is averaged out in the structure that is given.", "Occupations of the d shells' natural orbitals, out of 1 for each spin, with U = 2.5 eV on Fe: Fe, majority 1.00, 0.99 × 3, 0.98 and minority 0.24, 0.23, 0.12, 0.09, 0.08.", "The electrons with a U may settle in several states, and this is the lowest that a search found in this cell.", "The crystal has moments on Ir, which has no U, and in our tests on such compounds so narrow a gap in r²SCAN+U was typically a seventh of HSE06's."]}, "run_times": {"relaxation_and_ground_state": ["The learned potential PET-OMat, first guess at the structure, which DFT may not use (18 atoms): 11 s on 4 vCPUs (AMD EPYC).", "r²SCAN+U single point, 12 runs: from 12 s (18 atoms, 75 k-points, spin-polarised, light settings) to 29 s (18 atoms, 144 k-points, spin-polarised, light settings) on 4 vCPUs (AMD EPYC), summing to 3.8 min.", "r²SCAN+U single point, 11 runs (spin-polarised): from 9 s (18 atoms, 144 k-points, light settings) to 34 s (36 atoms, 72 k-points, light settings) on 16 vCPUs (AMD EPYC), summing to 4.0 min.", "r²SCAN+U search for the lowest filling of the orbitals, 2 runs (spin-polarised, light settings): 24 s (36 atoms, 12 k-points) and 46 s (18 atoms, 18 k-points) on 4 vCPUs (AMD EPYC).", "r²SCAN+U relaxation, 2 runs (spin-polarised, 6 steps): 29 s (18 atoms, 245 k-points) and 36 s (36 atoms, 54 k-points) on 16 vCPUs (AMD EPYC).", "r²SCAN+U single point with band energies, 3 runs (36 atoms, spin-polarised): from 31 s (45 k-points, bands at 11 k-points) to 78 s (90 k-points, bands at 137 k-points) on 16 vCPUs (AMD EPYC), summing to 2.4 min.", "r²SCAN+U+SOC single point with band energies (36 atoms, 45 k-points, bands at 11 k-points): 7.0 min on 16 vCPUs (AMD EPYC).", "Together these used 4.2 vCPU-hours."]}}